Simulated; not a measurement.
{"formula": "AgCuS", "space_group": "Pnma", "property": "point defect", "of": {"defect": "P on S's site"}, "method": {"name": "r²SCAN supercell at one k-point, searched from several starting structures in PBEsol, corrected for its size, and set against HSE06's band edges", "program": "VASP 6.6.1, with our DFT code for the band edges and the permittivity, and pydefect 0.10.1 for the correction", "known_error": "Twenty-four acceptors' levels were 0.26 eV from measured ones on average, and mostly too deep; formation energies were 0.5 eV off for Schottky and Frenkel pairs, nearly all in halides, and a like calculation of neutral oxygen vacancies was 0.8 eV off."}, "notes": ["Charges from +1 to −1 were calculated, in a supercell of 48 atoms whose images lie 10.3 Å apart. There, at one mean-value k-point, away from Γ, VASP relaxed nine defect structures with PBEsol, and then, with r²SCAN, the best at each charge that the defect held. A relaxation stops, often at its first step in the second functional, once it is predicted to gain under 4 meV more in the first or 8 meV in the second, and that gain is counted. One that runs out of steps may have up to 50 meV left. The size correction (after Kumagai and Oba) uses a static permittivity of 12 to 22 by axis. Of two sites it is on the one that is lowest at a charge of −1, by 0.00 eV in PBEsol. Its other charges were started only there, and on another site its levels may differ.", "Aligned by the mean electrostatic potential, HSE06's valence-band top lies 0.68 eV below r²SCAN's, and its conduction-band bottom 0.12 eV below r²SCAN's, whose gap is 0.66 eV with the supercell's settings. Unless it is said below, a deep level stays put while those edges move, so its depth changes by that edge's shift.", "Only the nearest neighbours are listed, so longer bonds may be left out.", "The remaining notes are on the crystal's structure and ground state.", "A measured crystal that otherwise matches it is reported with a distortion to a lower symmetry, which the calculated one lacks.", "r²SCAN puts Cu's and Ag's filled d levels too high, so such a compound's gap is typically 0.6 to 1.1 eV too narrow, and can close."], "caution": "Some of these results are doubtful; see the notes after them.", "structure": {"cell": {"a": 8.156, "b": 3.98, "c": 6.577}, "sites": [["Ag", "4c", 0.0127, 0.25, 0.1787], ["Cu", "4c", 0.24, 0.25, 0.8015], ["S", "4c", 0.2268, 0.25, 0.4519]], "relaxed_in": "r²SCAN", "starting_structure": "a measured one from the Crystallography Open Database"}, "values": {"host_band_gap_eV": 1.22, "stable_charges": [0, -1], "transition_levels": [{"charges": "0/-1", "above_valence_band_eV": 0.03, "below_conduction_band_eV": 1.19, "kind": "shallow acceptor"}], "formation_energy_with_fermi_level_at_valence_band_top_eV": {"0": 1.73, "-1": 1.76}, "formation_energy_with_fermi_level_in_mid_gap_eV": 1.15, "growth_for_these_energies": {"favours_the_defect": "most", "chemical_potentials_from_elements_at_0_K_eV": {"P": -0.8, "S": -0.42}, "in_equilibrium_with": ["the phases into which the crystal would decompose, in its place", "solid Cu₃S₂ (structure by analogy)", "solid CuS from our own calculations", "solid Cu₃PS₄ from the Materials Project"]}}, "ground_state": {"method": "r²SCAN", "program": "our DFT code", "energy_above_hull_meV_per_atom": 17, "magnetic_order": "none"}, "notes_on_the_results": {"notes": ["The level (0/−1) is shallow: no deeper state of its hole was found by a search that began in PBEsol, and a hydrogen-like model with a calculated band mass of 0.58 free-electron masses binds it by roughly 0.033 eV.", "At a charge of −1, it has 3 Cu at 2.24 Å and 4 Ag at 2.44 to 2.85 Å, where S had 3 Cu at 2.24 to 2.30 Å and 2 Ag at 2.50 Å.", "These energies put the crystal 17 meV per atom above its competing phases of other formulas, which is within the functional's error, so it is taken as level with them, which narrows the chemical potentials' range or fixes them.", "With the Fermi level at the valence-band top, the formation energy is 2.19 eV at a charge of +1. By these runs that charge is never stable, and in a larger cell the defect may not keep it.", "The remaining notes are on the crystal's structure and ground state.", "The crystal's relaxation began in space group Pmc2_1 with 12 atoms in the primitive cell, and ended within 0.03 Å of the higher symmetry of space group Pnma."]}, "run_times": {"this_property": ["Our DFT code, r²SCAN single point, 2 runs (12 atoms): 11 s (54 k-points) and 27 s (200 k-points) on 4 vCPUs (AMD EPYC).", "Our DFT code, HSE06 single point with band energies (12 atoms, 72 k-points, bands at 2 k-points): 1.9 min on 16 vCPUs (AMD EPYC).", "Our DFT code, r²SCAN single point with band energies (12 atoms, 108 k-points, bands at 4 k-points): 17 s on 4 vCPUs (AMD EPYC).", "Our DFT code, r²SCAN DFPT Γ-point phonons, permittivity and Born charges with their ground state (12 atoms, 200 k-points, further k-points of its own for the field's response): 2.9 min on 16 vCPUs (AMD EPYC).", "pydefect, finite-size charge corrections, 9 runs: 1 to 3 s each on 4 vCPUs (AMD EPYC), summing to 18 s.", "Its runs, timed or not, include those on the perfect crystal, and any on an element, but not those behind its hull of competing phases."]}}